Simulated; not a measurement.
{"material": "amorphous SiO₂/largely crystalline HfO₂ with an oxide layer of 75% B and 25% Zr", "family": "dipole layers between amorphous silica and largely crystalline hafnia", "design": {"dopant": "B", "codopant": "Zr", "share": 25}, "added_cations_1e14_per_cm2": {"B": 5.44, "Zr": 1.81}, "method": "Learned potentials made this structure. NEP89 quenched the two films, and PET-MAD relaxed them, and then, with every mass set to 25 u, melted the middle of the stack at 5000 K, held it at 3200 K for 4.5 ps, cooled it to 1400 K in 9 ps and then to 100 K, and relaxed it. r²SCAN at 500 eV (PAW, Γ point, dipole correction) then relaxed it for up to 12 steps, towards 0.12 eV/Å. Atoms tagged 0 stayed where the potentials put them, and those tagged 2 moved as one body. The undoped stacks' and crystalline oxides' values were calculated beforehand in the DFT code, with the same PAW files. A threshold shift is the vacuum step of a blank, which is the same stack with a layer of HfO₂, less this stack's.", "check_against_measurements": "This method missed its check: for six elements, differences between mean shifts were 0.32 V off, where 0.25 was allowed and predicting no change gives 0.44. That supports a large change's direction, and not its size. The other quantities are unchecked. No measured shift was compared for B. No measured shift was compared for Zr.", "limits": "There is no silicon channel, gate metal or fixed charge, and the layer was put at the interface by hand. The potentials have no explicit long-range electrostatics. PET-MAD's energies favour large dipoles more than r²SCAN's do, so it probably exaggerates differences between layers. The slab's free faces can set its gap. The melt's height is fixed by an assumed volume for each oxide, which the added thickness mostly repeats.", "note": "This is one small glass. Its step scatters from glass to glass by 0.6 to 1.2 V, depending on the layer, so only the mean of many is a prediction. A state's shares are as the DFT code divides it among the atoms, and another division would give other shares.", "zero_of_the_shifts": "The blank only adds HfO₂ to HfO₂, which should shift nothing, yet its vacuum step lies 0.26 ± 0.05 V from that of the stack with no layer, for an unknown cause. So the zero of these shifts is unsure by about that much, and those from the blank were mostly more negative than the measured ones. This layer's mean shift is negative from the blank and positive from the stack with no layer, so the calculation doesn't show which way it moves a threshold.", "threshold_shift_of_all_cells_V": {"mean": -0.006, "standard_error": 0.083, "cells": 126, "mean_from_the_stack_with_no_layer": 0.252}, "r2SCAN": {"vacuum_step_hafnia_less_silica_eV": -2.353, "slab_gap_eV": 2.617, "highest_filled_state_shares": {"Si": 0.05, "O": 0.94, "Hf": 0.0, "B": 0.0, "Zr": 0.0}, "lowest_empty_state_shares": {"Si": 0.0, "O": 0.41, "Hf": 0.44, "B": 0.01, "Zr": 0.14}, "threshold_shift_V": 0.88, "largest_force_left_eV_per_angstrom": 0.226, "dopants": {"B": {"effective_coordination_number": 2.97, "oxygen_bond_angstrom": 1.368, "share_of_its_oxygens_on_Si": 0.27, "share_of_its_oxygens_on_Hf": 0.4}, "Zr": {"effective_coordination_number": 4.58, "oxygen_bond_angstrom": 2.045, "share_of_its_oxygens_on_Si": 0.0, "share_of_its_oxygens_on_Hf": 0.8}}, "Si_O_Si_bridges": 45, "oxygens_on_one_Si": 7, "O_O_bonds": 0}, "structure_from_the_learned_potentials": {"cell_angstrom": [10.5, 10.5, 29.0], "elements": "Si Si O O O O O Si O O Si O O O Si O O O Si O O Si Si O O O O Si O O O O Si O Si O Si O Si O O O O O Si O Si Si Si O O Si Si O O O O O O Si O O O O O Si O Si Si O Si O O O O Hf O Hf Hf Hf O O O O O O Hf Hf Hf O O O Hf Hf Hf O O O O O Hf O O O O Hf Hf O O Hf O Hf O O O Hf Hf O O O Hf Hf O O Hf O Hf Hf O Hf O Hf O O O O O O O O O O O O O B B Zr O B O O O O O B B O O O B Zr O O O", "tags": "000111010100000011001001000110110001111011011111100000000101101100010110222122122112112112122112112122221111222212121212121111222122111111112222111111111111111111111", "positions_angstrom": [[7.484, 8.54, 6.307], [7.099, 0.85, 6.295], [1.597, 6.34, 5.964], [4.901, 10.034, 11.724], [4.27, 5.478, 12.188], [7.716, 9.836, 11.53], [4.735, 9.194, 8.973], [0.911, 9.361, 12.863], [6.748, 2.186, 5.429], [9.63, 2.495, 11.288], [2.865, 2.581, 6.432], [6.34, 3.605, 7.54], [8.898, 7.745, 6.354], [1.711, 3.65, 5.995], [1.023, 4.974, 6.606], [5.766, 0.5, 7.195], [1.593, 5.153, 12.584], [0.796, 2.286, 15.992], [5.43, 6.338, 6.07], [4.28, 2.982, 5.792], [6.606, 1.399, 12.303], [6.027, 9.98, 8.446], [9.657, 0.68, 8.126], [10.004, 4.592, 9.867], [5.428, 6.012, 7.686], [2.886, 7.628, 7.921], [1.308, 4.886, 8.208], [3.09, 5.087, 13.226], [1.055, 6.592, 10.546], [9.919, 5.189, 6.414], [6.424, 0.428, 9.702], [9.585, 5.964, 12.35], [6.574, 5.019, 8.322], [10.076, 2.051, 8.92], [5.82, 3.424, 5.999], [1.63, 3.053, 10.244], [6.355, 0.163, 11.307], [3.195, 3.588, 13.836], [0.644, 6.337, 12.096], [6.456, 7.503, 5.641], [3.318, 1.145, 10.414], [8.689, 7.703, 10.753], [7.07, 8.876, 7.855], [1.119, 7.676, 13.029], [5.5, 4.759, 11.291], [6.335, 4.815, 9.864], [8.14, 6.759, 12.019], [3.332, 10.274, 11.276], [9.029, 9.304, 10.744], [3.097, 2.569, 8.031], [2.08, 8.963, 5.835], [1.762, 10.338, 6.666], [2.645, 7.499, 6.317], [8.332, 1.097, 7.315], [2.472, 10.2, 8.109], [7.482, 9.965, 5.495], [10.321, 6.966, 8.365], [2.729, 9.007, 10.399], [4.007, 6.961, 5.627], [0.462, 5.78, 9.284], [2.301, 10.165, 12.564], [2.395, 1.121, 5.911], [9.35, 10.031, 9.302], [4.236, 3.664, 10.378], [0.201, 0.15, 6.995], [9.241, 6.435, 7.244], [7.943, 5.784, 7.935], [0.037, 3.056, 10.064], [3.154, 8.936, 8.843], [10.328, 9.595, 11.703], [3.156, 2.668, 9.736], [5.884, 4.93, 5.343], [5.677, 4.165, 21.641], [5.679, 7.666, 21.634], [8.204, 0.672, 21.835], [7.358, 7.605, 19.139], [8.202, 7.67, 21.832], [4.42, 0.665, 23.218], [10.112, 5.911, 17.502], [9.67, 4.168, 23.23], [2.95, 7.662, 21.825], [2.551, 5.901, 19.989], [9.158, 7.293, 18.598], [0.43, 0.678, 21.637], [6.335, 4.854, 16.781], [1.571, 6.866, 17.468], [4.422, 4.163, 23.224], [7.093, 0.849, 16.316], [2.399, 7.666, 19.112], [5.71, 2.417, 23.598], [10.482, 2.978, 13.462], [0.426, 4.166, 21.647], [9.67, 7.669, 23.219], [9.606, 9.52, 15.935], [2.674, 4.106, 19.084], [3.271, 2.411, 23.653], [10.229, 7.55, 15.987], [0.561, 4.648, 18.809], [0.462, 9.42, 23.581], [2.993, 0.783, 18.361], [1.839, 9.416, 22.114], [0.428, 7.664, 21.636], [2.954, 0.669, 21.828], [3.272, 9.413, 23.639], [6.872, 5.876, 19.99], [7.938, 0.722, 19.305], [1.253, 0.668, 19.181], [6.71, 1.69, 18.07], [8.521, 5.924, 23.652], [9.674, 0.67, 23.222], [5.681, 0.676, 21.639], [1.835, 2.416, 22.127], [2.938, 6.066, 14.549], [5.71, 9.417, 23.586], [1.646, 2.542, 19.97], [7.086, 5.918, 22.123], [3.075, 2.955, 15.646], [8.202, 4.169, 21.844], [7.346, 2.918, 15.745], [3.272, 5.918, 23.65], [3.778, 9.985, 17.002], [7.089, 9.42, 22.122], [8.342, 10.22, 17.578], [2.599, 4.086, 17.137], [9.776, 3.54, 19.823], [7.617, 2.623, 20.117], [4.419, 7.663, 23.213], [1.834, 5.913, 22.126], [8.523, 9.419, 23.65], [1.691, 7.387, 15.318], [0.461, 5.92, 23.598], [7.086, 2.42, 22.129], [1.55, 9.335, 19.889], [0.702, 0.124, 17.098], [7.224, 9.454, 19.954], [5.425, 10.403, 16.099], [4.621, 3.806, 19.029], [3.944, 8.495, 18.37], [8.597, 4.471, 18.536], [8.008, 7.699, 13.364], [8.523, 2.418, 23.657], [5.71, 5.917, 23.59], [0.462, 2.415, 23.6], [2.951, 4.165, 21.841], [9.812, 1.602, 19.155], [6.606, 6.22, 16.444], [6.947, 2.676, 12.545], [6.515, 4.067, 19.141], [6.768, 5.994, 11.845], [7.583, 7.706, 14.641], [2.854, 8.778, 15.767], [8.213, 2.94, 13.152], [7.004, 6.543, 15.19], [0.425, 9.644, 14.387], [6.083, 3.645, 12.334], [6.222, 3.626, 16.076], [1.319, 1.061, 16.258], [6.485, 7.105, 17.457], [8.913, 0.923, 15.349], [2.629, 0.934, 15.813], [9.489, 2.82, 12.572], [9.467, 2.972, 15.153], [5.04, 3.011, 15.938], [7.813, 8.839, 15.386], [9.762, 4.74, 15.962]]}, "structure_after_r2SCAN": {"cell_angstrom": [10.5, 10.5, 29.0], "elements": "Si Si O O O O O Si O O Si O O O Si O O O Si O O Si Si O O O O Si O O O O Si O Si O Si O Si O O O O O Si O Si Si Si O O Si Si O O O O O O Si O O O O O Si O Si Si O Si O O O O Hf O Hf Hf Hf O O O O O O Hf Hf Hf O O O Hf Hf Hf O O O O O Hf O O O O Hf Hf O O Hf O Hf O O O Hf Hf O O O Hf Hf O O Hf O Hf Hf O Hf O Hf O O O O O O O O O O O O O B B Zr O B O O O O O B B O O O B Zr O O O", "tags": "000111010100000011001001000110110001111011011111100000000101101100010110222122122112112112122112112122221111222212121212121111222122111111112222111111111111111111111", "positions_angstrom": [[7.484, 8.54, 6.307], [7.099, 0.85, 6.295], [1.597, 6.34, 5.964], [4.956, 10.072, 11.71], [4.489, 5.628, 12.118], [7.697, 9.658, 11.432], [4.735, 9.194, 8.973], [1.061, 9.414, 12.764], [6.748, 2.186, 5.429], [9.701, 2.469, 11.333], [2.865, 2.581, 6.432], [6.34, 3.605, 7.54], [8.898, 7.745, 6.354], [1.711, 3.65, 5.995], [1.023, 4.974, 6.606], [5.766, 0.5, 7.195], [1.873, 5.235, 12.667], [1.571, 2.49, 15.99], [5.43, 6.338, 6.07], [4.28, 2.982, 5.792], [6.834, 1.324, 12.27], [6.027, 9.98, 8.446], [9.657, 0.68, 8.126], [10.02, 4.585, 9.891], [5.428, 6.012, 7.686], [2.886, 7.628, 7.921], [1.308, 4.886, 8.208], [3.385, 5.323, 13.253], [1.195, 6.52, 10.512], [9.919, 5.189, 6.414], [6.46, 0.439, 9.68], [9.843, 5.958, 12.404], [6.574, 5.019, 8.322], [10.076, 2.051, 8.92], [5.82, 3.424, 5.999], [1.651, 3.039, 10.244], [6.431, 0.131, 11.274], [3.666, 3.905, 14.015], [0.878, 6.346, 12.09], [6.456, 7.503, 5.641], [3.433, 1.202, 10.351], [8.912, 7.633, 10.744], [7.07, 8.876, 7.855], [1.341, 7.763, 12.895], [5.573, 4.715, 11.252], [6.404, 4.852, 9.868], [8.379, 6.687, 12.021], [3.42, 10.343, 11.207], [9.098, 9.258, 10.733], [3.097, 2.569, 8.031], [2.08, 8.963, 5.835], [1.762, 10.338, 6.666], [2.645, 7.499, 6.317], [8.332, 1.097, 7.315], [2.472, 10.2, 8.109], [7.482, 9.965, 5.495], [10.321, 6.966, 8.365], [2.754, 9.05, 10.405], [4.007, 6.961, 5.627], [0.469, 5.771, 9.28], [2.376, 10.316, 12.474], [2.395, 1.121, 5.911], [9.402, 10.018, 9.308], [4.224, 3.764, 10.33], [0.201, 0.15, 6.995], [9.241, 6.435, 7.244], [7.943, 5.784, 7.935], [0.055, 3.041, 10.074], [3.154, 8.936, 8.843], [10.337, 9.657, 11.764], [3.181, 2.72, 9.706], [5.884, 4.93, 5.343], [6.708, 4.348, 21.676], [6.711, 7.849, 21.669], [9.236, 0.855, 21.87], [8.154, 7.812, 19.287], [9.233, 7.853, 21.867], [5.452, 0.848, 23.253], [10.896, 6.156, 17.615], [10.702, 4.351, 23.265], [3.982, 7.845, 21.86], [3.452, 6.105, 20.0], [9.951, 7.486, 18.806], [1.461, 0.861, 21.672], [6.936, 5.148, 16.946], [2.292, 7.106, 17.493], [5.453, 4.346, 23.258], [7.692, 1.404, 16.311], [3.198, 7.845, 19.08], [6.742, 2.6, 23.633], [10.522, 3.262, 13.388], [1.458, 4.349, 21.682], [10.702, 7.852, 23.254], [10.061, 9.752, 15.967], [3.52, 4.294, 19.121], [4.302, 2.594, 23.688], [10.81, 7.876, 16.25], [1.427, 4.846, 18.862], [1.494, 9.603, 23.616], [3.803, 0.94, 18.286], [2.87, 9.599, 22.149], [1.46, 7.847, 21.671], [3.986, 0.852, 21.862], [4.303, 9.596, 23.674], [7.795, 6.028, 20.056], [8.737, 0.973, 19.279], [2.101, 0.841, 19.181], [7.485, 2.126, 18.15], [9.552, 6.107, 23.686], [10.705, 0.853, 23.256], [6.713, 0.859, 21.674], [2.866, 2.599, 22.162], [3.29, 6.43, 14.449], [6.741, 9.6, 23.62], [2.561, 2.694, 19.987], [8.118, 6.101, 22.158], [3.933, 3.084, 15.696], [9.233, 4.352, 21.879], [8.257, 3.464, 15.885], [4.303, 6.102, 23.684], [4.517, 10.129, 16.913], [8.12, 9.603, 22.157], [8.86, 10.535, 17.52], [3.52, 4.214, 17.176], [10.655, 3.724, 19.861], [8.548, 2.827, 20.177], [5.451, 7.846, 23.248], [2.866, 6.096, 22.161], [9.555, 9.602, 23.685], [2.124, 7.782, 15.237], [1.492, 6.103, 23.632], [8.118, 2.603, 22.164], [2.488, 9.546, 19.925], [1.43, 0.335, 17.106], [8.188, 9.694, 20.021], [6.163, 10.726, 16.109], [5.455, 3.971, 19.154], [4.727, 8.648, 18.282], [9.473, 4.638, 18.572], [8.272, 7.744, 13.284], [9.554, 2.601, 23.692], [6.742, 6.1, 23.625], [1.494, 2.598, 23.635], [3.982, 4.348, 21.876], [10.65, 1.768, 19.183], [7.272, 6.488, 16.581], [7.013, 2.653, 12.459], [7.345, 4.221, 19.248], [7.073, 5.819, 11.913], [8.068, 7.825, 14.597], [3.478, 8.986, 15.712], [8.195, 3.066, 13.059], [7.525, 6.718, 15.275], [0.869, 9.629, 14.385], [6.001, 3.484, 12.216], [7.035, 3.998, 16.146], [2.06, 1.242, 16.265], [7.319, 7.393, 17.572], [9.518, 1.247, 15.404], [3.354, 1.097, 15.774], [9.469, 2.939, 12.572], [10.291, 3.282, 15.286], [5.986, 3.163, 15.872], [8.439, 8.964, 15.261], [10.707, 5.083, 15.982]]}, "run_times": ["melt and quench of 2 cells with the learned potential PET-MAD, 64 runs (165 atoms): 2,003 to 8,393 s each on 4 vCPUs (AMD EPYC, Intel Xeon).", "r²SCAN relaxation, 128 runs (165 atoms): 113 to 844 s each on 16 vCPUs (AMD EPYC, Intel Xeon).", "HSE06 single point, 4 runs (165 atoms): 447 to 680 s each on 16 vCPUs (AMD EPYC, Intel Xeon)."]}